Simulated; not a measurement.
{"material": "amorphous Zn₃₄In₃₀Zr₂₅Ga₁₁ oxide", "nominal_atomic_percent": {"Ga": 4.48, "In": 12.22, "O": 59.27, "Zn": 13.85, "Zr": 10.18}, "how_its_cells_were_made": "The learned potential PET-MAD-S 1.6 cooled 6 melts of about 100 atoms (starting temperature 3600 to 4200 K) at 80 to 270 K/ps, with its pressure corrected to DFT's, to 45% of their starting temperature, and then to 300 K in a few ps. VASP, in r²SCAN+rVV10 without spin, then relaxed each glass's atoms and volume at 0 K. Springs kept the hot anions from pairing. So fast a quench leaves more disorder than a real glass has, and the composition may really crystallise or unmix.", "cell": "Number 2 of 6. One cell's values scatter about the glass's.", "atoms_in_the_cell": {"Ga": 5, "In": 13, "O": 61, "Zn": 14, "Zr": 10}, "structure": {"method": "A learned potential's quench, last relaxed in r²SCAN+rVV10 by our DFT code.", "cubic_cell_side_angstrom": 10.981, "positions_angstrom": {"Ga": [[3.0, 5.81, 3.46], [3.3, 7.73, 5.96], [5.12, 2.28, 4.97], [9.54, 10.81, 8.17], [5.84, 7.33, 3.99]], "In": [[5.26, 8.72, 0.87], [2.34, 3.51, 0.99], [10.12, 4.12, 0.04], [1.96, 3.6, 5.91], [6.45, 0.05, 7.44], [7.63, 5.14, 8.33], [8.17, 8.15, 10.14], [1.32, 2.27, 8.78], [1.36, 0.92, 3.87], [3.31, 0.16, 6.96], [4.63, 1.29, 1.86], [7.31, 5.03, 5.2], [10.52, 0.89, 0.18]], "O": [[0.08, 2.63, 4.28], [5.38, 8.76, 2.97], [7.94, 0.33, 8.81], [4.21, 10.61, 0.56], [8.69, 3.17, 7.63], [9.67, 9.17, 9.13], [0.93, 5.37, 6.72], [10.95, 0.58, 9.06], [6.72, 5.81, 3.23], [2.14, 9.89, 8.25], [4.83, 10.4, 8.51], [0.31, 2.81, 7.04], [8.33, 9.13, 3.25], [0.88, 10.27, 0.18], [0.8, 2.6, 10.78], [0.03, 10.25, 4.08], [2.25, 1.62, 2.09], [8.77, 7.03, 0.85], [5.27, 1.52, 6.63], [8.51, 1.32, 4.35], [5.85, 6.52, 0.85], [6.76, 7.04, 5.53], [1.58, 7.77, 5.25], [4.06, 3.61, 5.72], [9.07, 4.15, 2.12], [9.4, 0.67, 1.92], [10.37, 6.56, 4.02], [9.09, 5.98, 6.99], [5.95, 2.28, 9.13], [3.75, 4.6, 2.27], [2.57, 5.2, 10.65], [8.17, 4.93, 10.3], [2.51, 7.22, 2.43], [0.61, 7.58, 7.94], [7.13, 7.34, 8.51], [0.55, 4.84, 1.55], [1.68, 4.75, 4.14], [9.59, 8.66, 6.02], [1.56, 7.53, 10.24], [3.5, 7.1, 7.69], [0.13, 8.14, 1.82], [9.73, 0.42, 6.47], [4.56, 0.95, 3.86], [5.28, 4.93, 9.31], [6.49, 3.18, 4.1], [6.68, 0.92, 1.91], [2.74, 4.15, 8.07], [3.26, 1.68, 8.48], [3.95, 9.46, 5.81], [4.43, 7.82, 10.17], [0.07, 4.93, 9.35], [4.11, 2.46, 0.24], [6.26, 4.49, 6.93], [7.1, 9.45, 0.27], [7.3, 9.91, 6.0], [2.26, 1.38, 5.66], [9.13, 4.15, 4.88], [8.96, 2.34, 10.93], [2.54, 10.07, 3.06], [6.6, 3.59, 1.33], [4.16, 6.65, 4.66]], "Zn": [[2.36, 10.71, 1.2], [7.87, 10.31, 1.78], [7.95, 2.22, 9.27], [4.23, 5.95, 0.01], [5.24, 6.8, 8.59], [4.49, 0.87, 9.85], [1.28, 6.67, 0.96], [10.29, 4.48, 7.63], [7.8, 8.08, 6.71], [3.65, 8.91, 8.89], [9.42, 7.72, 2.56], [5.68, 3.49, 10.64], [4.32, 10.01, 4.01], [5.47, 4.23, 2.84]], "Zr": [[9.61, 2.36, 5.82], [1.74, 5.94, 8.74], [9.01, 10.25, 4.79], [1.19, 8.6, 3.38], [0.74, 9.13, 9.41], [7.51, 5.52, 1.22], [8.09, 2.19, 2.42], [10.68, 4.61, 3.49], [4.66, 3.43, 7.79], [10.77, 7.04, 6.18]]}}, "density": {"method": "The volume that VASP's r²SCAN+rVV10 gave after the learned potential's quench.", "known_error": "It was 4% from the measured density (root mean square) in 45 oxide glasses and dense films.", "g_per_cm3": 5.82}, "thermal_conductivity": {"method": "Calculated by the harmonic theory of Allen and Feldman, in r²SCAN+rVV10 without spin, by our plane-wave PAW DFT code. That relaxed the cell's atoms again at its volume, to 0.003 eV/Å, and found its force constants by perturbation theory, at 500 eV and Γ. They were interpolated to 4×4×4 wavevectors, with the long-ranged forces of the Born charges. A mode's diffusivity sums its couplings to the others by the heat flux, and we gave that sum's delta function a Gaussian's standard deviation of 0.95 meV, which is four spacings of the lower half of the modes. The modes have Bose–Einstein statistics, and the structure is frozen at every temperature. Anharmonicity, the long free paths of sound waves, any electrons' heat and a film's interfaces are left out.", "known_error": "It usually reads low, and it failed its check on films. For about 55 bulk oxide glasses at room temperature, it gave a median 0.8 of the measured value, and 0.65 to 1.1 for eight in ten. About a quarter of those were measured as diffusivities, which we multiplied by our own heat capacities. For 19 oxide and nitride films the median was 0.8 too, but that range was 0.5 to 1.6, and it predicted the changes between one laboratory's films no better than assuming none. In–Zn and In–Ga–Zn oxides read 0.45 to 0.75, and no oxide of Hf or Zr could be checked. Other temperatures are nearly unchecked, and the cold values can be much lower still, as Si₃N₄'s was at 100 K.", "cautions": ["Some of these results are doubtful; see the notes after them."], "at_300_k_w_per_m_k": 0.815, "along_x_y_and_z_at_300_k_w_per_m_k": [0.8, 0.842, 0.802], "by_temperature_w_per_m_k": {"100 K": 0.459, "150 K": 0.604, "200 K": 0.702, "250 K": 0.769, "300 K": 0.815, "400 K": 0.871, "500 K": 0.901, "600 K": 0.919}, "notes_on_the_results": {"cautions": ["In this cell, some interpolated modes away from Γ are imaginary, and are left out."]}}, "dielectric_response": {"method": "Perturbation theory in r²SCAN+rVV10 by our DFT code, on a shifted 2×2×2 mesh, with the ions' part from the harmonic modes at Γ. One soft mode can dominate that part in a cell.", "known_error": "These weren't themselves checked against measurements. In 356 oxide cells both constants were a median 2% above those of a method in VASP, whose static constant erred by about 25% against measured oxides. That one was 1.6 to 1.8 times too high for five of nine films with much La or Zr, and only 0.4 to 0.6 of the four highest measured constants, those of Nb₂O₅, SrTa₂O₆, LaLuO₃ and a bismuth borate.", "electronic_dielectric_constant": 4.25, "static_dielectric_constant": 19.9, "mean_born_charges_e": {"Ga": 2.9, "In": 3.28, "O": -2.25, "Zn": 2.1, "Zr": 5.05}}, "notes_on_the_results": {"remarks": ["2 of the 6 melts showed Bragg peaks at first, and ended amorphous only when cooled again, faster."]}, "run_times": ["r²SCAN+rVV10 relaxation, perturbation theory with a field and Allen–Feldman sums in our DFT code (103 atoms): 775 s on 16 vCPUs (AMD EPYC)."]}